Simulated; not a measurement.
{"formula": "NiPS3", "space_group": "C2/m", "property": "relaxed structure and ground state", "method": {"name": "rVV10", "program": "VASP 6.6.1", "in_general": "The crystal is relaxed with density functional theory in VASP, a plane-wave PAW code, using rVV10, a nonlocal van der Waals functional, with spin. DFT starts from a learned potential's guess (PET-MAD or PET-OMat) where that lies near the starting structure, and from the starting structure too where the guess goes far. A few collinear magnetic orders are tried wherever a moment survives, and the relaxation keeps the starting symmetry unless such an order lowers it. All this is at 0 K, for perfectly ordered crystals, without zero-point energy, spin–orbit coupling or a Hubbard U. VASP gives the energies, forces and stresses, and our own optimiser moves the atoms and the cell, with the stress corrected for the finite cutoff.", "caveats": ["This functional's exchange is a GGA's, which makes a magnetic insulator's gap far too narrow, or closes it. In our test rev-vdW-DF2 gave NiCl₂ 1.0 eV, where HSE06 gave 4.2."]}, "notes": ["This functional's exchange is a GGA's, which makes a magnetic insulator's gap far too narrow, or closes it. In our test rev-vdW-DF2 gave NiCl₂ 1.0 eV, where HSE06 gave 4.2."], "structure": {"cell": {"a": 5.873, "b": 10.175, "c": 6.594, "beta": 106.93}, "sites": [["Ni", "4g", 0, 0.1668, 0], ["P", "4i", 0.4419, 0, 0.8254], ["S", "4i", 0.2363, 0, 0.2437], ["S", "8j", 0.2522, 0.3281, 0.2437]], "relaxed_in": "rVV10", "starting_structure": "a calculated one from the Materials Project", "before_relaxation": {"space_group": "C2/m", "cell": {"a": 5.82, "b": 10.084, "c": 6.896, "beta": 106.22}, "sites": [["Ni", "4g", 0, 0.1669, 0], ["P", "4i", 0.4448, 0, 0.8351], ["S", "4i", 0.2305, 0, 0.2293], ["S", "8j", 0.2492, 0.3271, 0.2292]]}}, "values": {"volume_Å3_per_atom": 18.85, "density_g_per_cm3": 3.27, "formation_energy_eV_per_atom": -0.271, "band_gap_eV": 0.67, "least_direct_gap_eV": 0.83, "magnetic_order": "antiferromagnetic", "net_spin_moment_μB_per_formula_unit": 0.0, "largest_atomic_spin_moment_μB": 1.18}, "notes_on_the_results": {"notes": ["Relaxed NiPS₃: space group C2/m, 10 atoms in the primitive cell, 18.85 Å³ per atom, 3.27 g/cm³", "Neighbours: Ni has 6 S (2 at 2.46 and 4 at 2.47 Å) [NiS₆ octahedron, angles 85 to 97°]. P has 3 S (2 at 2.06 and 1 at 2.07 Å) and 1 P at 2.20 Å. S1 has 1 P at 2.07 Å and 2 Ni at 2.47 Å. S2 has 1 P at 2.06 Å and 2 Ni at 2.46 and 2.47 Å. The shortest Ni–Ni distance is 3.39 Å.", "The strongest bonds, judged by their lengths, form layers, and the shortest contact between those is P–S at 3.67 Å.", "Formation energy: −0.271 eV per atom, from ferromagnetic fcc Ni (space group Fm-3m), black P (space group Cmce; measured enthalpies usually start from red P or else from white P, which lies higher) and orthorhombic S₈ (space group Fddd).", "Magnetism: antiferromagnetic, with no net moment. Spins are opposed in 1/3 of the Ni–Ni pairs at 3.39 Å. The spins form (010) layers 1.7 to 3.4 Å apart, two up and two down. The moments within atomic spheres, whose radii are about 0.4 of each atom's shortest bond and so grow with it, are Ni ±1.18, S2 ±0.08 μB.", "This is the lowest state found from 13 collinear starts. On the structure relaxed from parallel spins, rougher runs with fewer k-points give the states these energies in meV per Ni, by the share of Ni–Ni pairs that are opposed: this order (1/3 at 3.40 Å, none at 6.61 Å, none at 7.42 Å and all at 7.44 Å), −95; 1/3 at 3.40 Å, 1/4 at 6.61 Å, all at 7.42 Å and none at 7.44 Å, −94; 1/3 at 3.40 Å, 3/4 at 6.61 Å, none at 7.42 Å and all at 7.44 Å, −93; 1/3 at 3.40 Å, all at 6.61 Å, all at 7.42 Å and none at 7.44 Å, −93; all at 3.40 Å, half at 6.61 Å, none at 7.42 Å and all at 7.44 Å, −84; parallel, 0. With each relaxed and with the full k-points, this state lies 97 meV per Ni below parallel spins. The list leaves out further states, from −84 up. In the list, the state at 0 is a metal.", "Band gap (rVV10): 0.67 eV, indirect. The least direct gap is 0.83 eV. That is in the zone of the magnetic cell, which is twice as large as the crystal's primitive cell and folds its bands."]}, "run_times": {"this_calculation": ["VASP, rVV10 single point, 8 runs (10 atoms, light settings): from 56 s (3×3×3 k-mesh, spin-polarised) to 3.5 min (160 k-points, spin-polarised) on 16 vCPUs, summing to 22 min.", "VASP, rVV10 single point, 10 runs (20 atoms, spin-polarised, light settings): from 3.3 min (80 k-points) to 7.0 min (90 k-points) on 32 vCPUs (AMD EPYC), summing to 45 min.", "The learned potential PET-OMat, finite-difference Hessian to precondition DFT's relaxation, 5 runs: from 9 s to 12 s (both of those: 10 atoms) on 4 vCPUs (AMD EPYC), summing to 52 s.", "VASP, rVV10 relaxation, 3 runs (10 atoms, spin-polarised): from 19 min (5×5×5 k-mesh, 7 steps) to 27 min (240 k-points, 5 steps) on 16 vCPUs (AMD EPYC), summing to 66 min.", "VASP, rVV10 relaxation, 2 runs (20 atoms, spin-polarised, 4 steps): 12 min (32 k-points) and 17 min (60 k-points) on 32 vCPUs (AMD EPYC).", "VASP, rVV10 single point with band energies (20 atoms, 60 k-points, bands at 190 k-points, spin-polarised): 26 min on 32 vCPUs (AMD EPYC).", "Together these used 77 vCPU-hours."]}}